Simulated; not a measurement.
{"formula": "Re3Pd", "space_group": "P6_3/mmc", "property": "orbital make-up of the electronic states", "method": {"name": "r²SCAN, with Löwdin's projections of the states", "program": "our DFT code", "known_error": "In our tests on 61 crystals, our DFT code and VASP agreed within 0.05 eV on a centre and 1 point on a share nine times in ten, but another choice of orbitals often changes a share by 10 to 60% of itself, and typically moves a centre by 0.1 eV, or by 0.3 for an early metal's d and 0.7 for a metal's p."}, "notes": ["Our DFT code projects the states on free atoms' orbitals, made orthogonal by Löwdin's method, and our own script averages over energy, so counts and shares are approximate.", "A shell's centre is the mean energy of the middle 80% of its filled states, over all its element's atoms, and its marks are the means around their 10% and 90% points. Its count includes its share of the bonds, so a formally empty shell has one too.", "Energies are from the Fermi level, and states are counted down to −12 eV. A shell may have gaps between its marks, so its centre is a mean and needn't be a level. Weight in a distant band can pull a mark far out, and the centre too.", "Densities of states are of both spins, and are converged to about 5%, except beside narrow peaks and in dips. Those at the Fermi level are averaged over about 0.1 eV, so beside a steep edge they take in its tail.", "The rest of the states lies in shells that aren't named, such as most elements' outer s, or in no orbital, as between the atoms. Most metals' empty p shells aren't projected on, so their neighbours' counts and shares take in part of that weight.", "These states are calculated without spin–orbit coupling, which would split Re 5d."], "values": {"filled_shells": {"Re 5d": {"electrons_per_atom": 5.9, "centre_eV": -3.43, "lower_mark_eV": -6.3, "upper_mark_eV": -1.0}, "Pd 4d": {"electrons_per_atom": 9.0, "centre_eV": -4.44, "lower_mark_eV": -6.4, "upper_mark_eV": -2.1}}, "states_at_the_fermi_level_per_eV_per_atom": 0.35, "mean_states_per_eV_per_atom_in_ranges_from_the_fermi_level": {"−1.5 to 0 eV": 0.65, "−0.3 to 0 eV": 0.25, "0 to 0.3 eV": 0.41, "0 to 1.5 eV": 0.6}, "shares_at_the_fermi_level_percent": {"Re 5d": 79, "Pd 4d": 7, "the rest": 14}, "states_at_the_fermi_level_per_eV_per_atom_of_its_element": {"Re 5d": 0.36, "Pd 4d": 0.099}}, "structure": {"cell": {"a": 5.525, "c": 4.407}, "sites": [["Re", "6h", 0.8402, 0.6804, 0.25], ["Pd", "2c", "1/3", "2/3", 0.25]], "relaxed_in": "r²SCAN", "starting_structure": "a calculated one from the Materials Project"}, "ground_state": {"method": "r²SCAN", "program": "our DFT code", "energy_above_hull_meV_per_atom": 0, "magnetic_order": "none"}, "notes_on_the_results": {"notes": ["Within 1.5 eV of the Fermi level the density of states, per eV and atom and averaged over about 0.1 eV, is highest (1.09) at −1.40 eV. Within 1.5 eV of the Fermi level it is lowest (0.21) at −0.20 eV."]}, "run_times": {"this_property": ["Our DFT code, r²SCAN single point with density of states (8 atoms, 8×8×8 k-mesh, 2,940-point k-mesh for the density of states): 52 s on 4 vCPUs (Intel Xeon)."]}}